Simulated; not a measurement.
{"conductor": "Ir (fcc)", "boundary": "Σ9 (114)[1-10] symmetric tilt boundary", "disorientation_deg": 38.9, "guest": "W", "series": ["The resistance that guests add to the Σ9 (114)[1-10] symmetric tilt boundary of Ir (fcc)", "The resistance that W adds to conductors' grain boundaries"], "method": "Landauer transmission at zero bias between two semi-infinite perfect crystals, from plane-wave PAW DFT in our DFT code, in r²SCAN, PBEsol, LAK (the meta-GGA of Lebeda, Aschebrock and Kümmel) and PBEsol+SOC (with spin–orbit coupling), all on one structure. The junction's potential comes from a slab of 117 atoms, with about 15 Å or more of each crystal, k-points that span 38 Å or more, a Gaussian smearing of 0.1 eV and no search for lower electronic states. Each crystal's potential comes from a bulk run of its own. The plane waves fade out smoothly around 570 eV in r²SCAN, 330 eV in PBEsol, 570 eV in LAK and 330 eV in PBEsol+SOC. The conductance per area, G, is averaged over the electrons' energies at 300 K, with the atoms at rest, and is summed over 487 inequivalent k-points in r²SCAN, which the program refined. With G₁ and G₂ the perfect crystals' ballistic conductances, the specific resistance is 1/G − (1/G₁ + 1/G₂)/2, a formula that takes the arriving electrons' directions to be randomised. 1 fΩ m² is 10⁻¹⁵ Ω m². Those sizes and methods are of the cell with 3.19 guests per nm². The clean boundary has the same cutoffs, in its own repeat.", "structure_found_by": "The clean boundary is flat, ordered and at 0 K. 18,417 trials on interatomic potentials, ranked by the learned potential PET-MAD, proposed its forms. r²SCAN relaxed the best in a periodic bicrystal, whose boundaries are about 12 Å apart, and this is the lowest that ended soundly, or the simplest that ties with it. It was then set between two perfect crystals at r²SCAN's lattice, which were held at the offset of that bicrystal's grains, and r²SCAN relaxed the 23 Å between them again, in a slab with about 7 Å or more of each. At 0.8 guests per nm², a learned potential proposed the guest's sites, r²SCAN relaxed 7 of them, and the lowest sound one was taken. Each denser cell starts from that site in a smaller repeat, with no new search, so it needn't be the lowest form at its coverage, and whether it would form wasn't calculated. Every cell was relaxed as a bicrystal with guests at one of its two boundaries, whose grains could part and slide, and then between perfect crystals as the clean one was. The guests are an ordered array, and not a random one. The dilute guest had no moment over 0.1 μB, so no cell has spin.", "tests": "On 15 ordered grain boundaries in 11 conductors, 25 Å of each crystal in the slab changed the resistance by at most 0.5%. Relaxing a region about 10 Å thicker around each of those boundaries changed its resistance by at most 2%. As a second code, SIESTA with TBtrans repeated 200 of our smaller ordered boundaries in PBEsol, on the same structures and by the same formula. Of those, 95 had a guest, and 183 were drawn at random. It gave no result on 2 more. Our DFT code's whole resistance differed from SIESTA's by a median 1.3%, and by at most 20%. In seven null tests, in which the guest was the host's own atom in a shaken supercell, the resistance came within 1.5% of the clean boundary's, and our margin for a real change is twice that. Without the refined run, what the guests add in the main method moved by a median 0.2% of the clean boundary's resistance, and by at most 3%, in 51 cells of 19 cases. A null test at copper's coherent twin was then 3.6% off, so without that run the margin is 7% at a boundary that reflects under a tenth.", "lab_check": "We found no usable measurement of what a known amount of an impurity adds to a boundary's resistance. On elemental metals' clean boundaries this method missed its lab check, as in earlier studies, since real polycrystals resisted up to several times as much.", "doubts": ["Some of these results are doubtful; see the notes after them."], "the_dilute_site": {"about": "In r²SCAN, PBEsol and RPBE, on r²SCAN's structures, scaled to each method's lattice, at a fixed length and at 0 K. A negative energy favours the boundary over the guest's lowest site in the bulk. In 20 tests, twice the area moved such an energy by about 0.04 eV on average (3 to 6% of the mean size), and by 0.2 eV at most. The lab check above isn't of these energies.", "sort": "in place of Ir", "distance_from_the_boundary's_plane_A": 0.8, "segregation_energy_eV": {"r²SCAN": -0.36, "PBEsol": -0.46, "RPBE": -0.35}}, "by_coverage": [{"guests_per_nm2": 0.8, "guests'_spacing_along_their_rows_and_between_those_A": [10.9, 11.5], "doubts": ["Some of these results are doubtful; see the notes after them."], "results": {"r²SCAN": {"specific_resistance_fOhm_m2": 0.597, "conductance_per_fOhm_m2": 0.9207, "perfect_crystal's_ballistic_conductance_per_fOhm_m2": 2.04, "percent_of_channels_reflected": 54.9, "program's_estimate_of_the_k_sum's_error_in_the_conductance_percent": 0.7}, "PBEsol": {"specific_resistance_fOhm_m2": 0.589, "conductance_per_fOhm_m2": 0.9312, "perfect_crystal's_ballistic_conductance_per_fOhm_m2": 2.06, "percent_of_channels_reflected": 54.8, "program's_estimate_of_the_k_sum's_error_in_the_conductance_percent": 0.7}, "LAK": {"specific_resistance_fOhm_m2": 0.619, "conductance_per_fOhm_m2": 0.896, "perfect_crystal's_ballistic_conductance_per_fOhm_m2": 2.01, "percent_of_channels_reflected": 55.5, "program's_estimate_of_the_k_sum's_error_in_the_conductance_percent": 0.7}, "PBEsol+SOC": {"no_result": "It ran out of memory."}}, "clean_boundary's_specific_resistance_fOhm_m2": {"r²SCAN": 0.55, "PBEsol": 0.543, "LAK": 0.57, "PBEsol+SOC": 0.584}, "added_resistance_fOhm_m2": {"r²SCAN": 0.047, "PBEsol": 0.046, "LAK": 0.049}, "added_as_percent_of_the_clean": {"r²SCAN": 8, "PBEsol": 8, "LAK": 9}, "agreement": "All 3 methods with a value have it raise the resistance, by 8% to 9%.", "in_r²SCAN": {"guest's_neighbours_within_1.25_times_its_shortest_bonds_A": {"Ir": [2.65, 2.67, 2.67, 2.7, 2.73, 2.73, 2.74, 2.74, 2.77, 2.77, 3.03, 3.03]}, "widening_over_the_clean_boundary_A": 0.0, "grains'_slide_from_the_start_A": 0.06, "largest_change_in_a_distance_under_3.5_A_from_the_start_A": 0.03, "guest's_Bader_charge_e": 1.37}, "notes_on_the_results": {"doubts": ["In r²SCAN and PBEsol and LAK this cell or the clean one lacks the second, refined self-consistent run, so their difference is less sure."]}}, {"guests_per_nm2": 3.19, "guests'_spacing_along_their_rows_and_between_those_A": [2.7, 11.5], "doubts": ["Some of these results are doubtful; see the notes after them."], "results": {"r²SCAN": {"specific_resistance_fOhm_m2": 0.717, "conductance_per_fOhm_m2": 0.8299, "perfect_crystal's_ballistic_conductance_per_fOhm_m2": 2.05, "percent_of_channels_reflected": 59.5, "program's_estimate_of_the_k_sum's_error_in_the_conductance_percent": 0.8}, "PBEsol": {"specific_resistance_fOhm_m2": 0.709, "conductance_per_fOhm_m2": 0.8382, "perfect_crystal's_ballistic_conductance_per_fOhm_m2": 2.06, "percent_of_channels_reflected": 59.4, "program's_estimate_of_the_k_sum's_error_in_the_conductance_percent": 0.8}, "LAK": {"specific_resistance_fOhm_m2": 0.745, "conductance_per_fOhm_m2": 0.8065, "perfect_crystal's_ballistic_conductance_per_fOhm_m2": 2.02, "percent_of_channels_reflected": 60.1, "program's_estimate_of_the_k_sum's_error_in_the_conductance_percent": 0.8}, "PBEsol+SOC": {"specific_resistance_fOhm_m2": 0.747, "conductance_per_fOhm_m2": 0.7936, "perfect_crystal's_ballistic_conductance_per_fOhm_m2": 1.95, "percent_of_channels_reflected": 59.3, "program's_estimate_of_the_k_sum's_error_in_the_conductance_percent": 0.7}}, "clean_boundary's_specific_resistance_fOhm_m2": {"r²SCAN": 0.55, "PBEsol": 0.543, "LAK": 0.57, "PBEsol+SOC": 0.584}, "added_resistance_fOhm_m2": {"r²SCAN": 0.167, "PBEsol": 0.166, "LAK": 0.175, "PBEsol+SOC": 0.163}, "added_as_percent_of_the_clean": {"r²SCAN": 30, "PBEsol": 31, "LAK": 31, "PBEsol+SOC": 28}, "agreement": "All 4 methods with a value have it raise the resistance, by 28% to 31%.", "in_r²SCAN": {"guest's_neighbours_within_1.25_times_its_shortest_bonds_A": {"Ir": [2.65, 2.67, 2.67, 2.71, 2.74, 2.74, 2.82, 2.82, 2.91, 2.91], "W": [2.72, 2.72]}, "widening_over_the_clean_boundary_A": 0.01, "grains'_slide_from_the_start_A": 0.14, "largest_change_in_a_distance_under_3.5_A_from_the_start_A": 0.14, "guest's_Bader_charge_e": 1.16}, "notes_on_the_results": {"doubts": ["In r²SCAN and PBEsol and LAK and PBEsol+SOC this cell or the clean one lacks the second, refined self-consistent run, so their difference is less sure."]}}], "the_boundary": {"about": "In r²SCAN, for the clean boundary in the periodic bicrystal. A bond joins atoms within 3.28 Å. An atom is disturbed if its neighbours lie, as a root mean square, over a tenth of the shortest bond from their places in either grain.", "lattice_constants_A": [3.845, 3.845, 3.845], "energy_J_m2": 1.63, "excess_volume_A3_per_A2": 0.31, "repeat's_area_A2": 31.4, "the_boundary's_plane_is": "no mirror or glide plane", "disturbed_atoms_per_nm2": 38.3, "net_bonds_missing_per_nm2": 19.1, "shortest_distances_A": {"bicrystal": {"Ir–Ir": 2.56}, "bulk": {"Ir–Ir": 2.72}}}, "structure_at_3.19_guests_per_nm2": {"guest's_place_among_the_atoms_between_counted_from_0": 23, "repeat_in_the_plane_A": [[2.7188, 0.0, 0.0], [0.0, 11.5349, 0.0]], "lower_crystal": {"fills_the_heights_below_A": 0.014, "vectors_A": [[-2.7188, 0.0, 0.0], [0.0, -11.5349, 0.0], [1.3594, -4.4858, 0.4531]], "atoms_A": [["Ir", 2.04, 1.371, 5.678]]}, "atoms_between_A": [["Ir", 2.04, 9.062, 0.251], ["Ir", 0.68, 4.577, 0.695], ["Ir", 2.04, 0.085, 1.154], ["Ir", 0.68, 7.143, 1.611], ["Ir", 2.04, 2.647, 2.035], ["Ir", 0.68, 9.708, 2.528], ["Ir", 2.04, 5.21, 2.952], ["Ir", 0.68, 0.725, 3.411], ["Ir", 2.04, 7.789, 3.878], ["Ir", 0.68, 3.277, 4.29], ["Ir", 2.04, 10.358, 4.829], ["Ir", 0.68, 5.859, 5.209], ["Ir", 2.04, 1.353, 5.679], ["Ir", 0.68, 8.435, 6.123], ["Ir", 2.04, 3.917, 6.515], ["Ir", 0.68, 10.978, 7.141], ["Ir", 2.04, 6.538, 7.483], ["Ir", 0.68, 1.982, 7.933], ["Ir", 2.04, 9.081, 8.524], ["Ir", 0.68, 4.575, 8.669], ["Ir", 2.04, 0.073, 9.481], ["Ir", 0.68, 7.143, 9.751], ["Ir", 2.04, 2.77, 10.06], ["W", 0.68, 9.552, 10.853], ["Ir", 0.681, 4.996, 11.21], ["Ir", 2.04, 7.297, 12.101], ["Ir", 0.68, 2.055, 12.158], ["Ir", 2.04, 11.292, 12.358], ["Ir", 2.04, 4.408, 13.322], ["Ir", 0.681, 9.209, 13.54], ["Ir", 2.04, 1.988, 14.371], ["Ir", 0.681, 6.496, 14.471], ["Ir", 2.04, 10.977, 15.071], ["Ir", 0.681, 3.928, 15.587], ["Ir", 2.04, 8.374, 15.876], ["Ir", 0.68, 1.313, 16.509], ["Ir", 2.04, 5.852, 16.833], ["Ir", 0.68, 10.292, 17.304], ["Ir", 2.04, 3.266, 17.837], ["Ir", 0.68, 7.762, 18.194], ["Ir", 2.04, 0.684, 18.734], ["Ir", 0.68, 5.201, 19.12], ["Ir", 2.04, 9.671, 19.576], ["Ir", 0.68, 2.615, 20.072], ["Ir", 2.04, 7.113, 20.474], ["Ir", 0.68, 0.045, 20.973], ["Ir", 2.04, 4.548, 21.4], ["Ir", 0.68, 9.024, 21.856], ["Ir", 2.04, 1.974, 22.32], ["Ir", 0.68, 6.466, 22.751], ["Ir", 2.04, 10.943, 23.225]], "upper_crystal": {"fills_the_heights_above_A": 23.446, "vectors_A": [[2.7188, 0.0, 0.0], [0.0, 11.5349, 0.0], [-1.3594, 4.4858, 0.4531]], "atoms_A": [["Ir", 0.68, 10.305, 17.329]]}}, "notes_on_the_results": {"doubts": ["Few or none of the search's random starts led straight to this form, so a lower one may well exist."]}, "run_times": ["r²SCAN relaxation between two leads, in our DFT code (81 atoms): 20 s on one H200.", "r²SCAN relaxation of a bicrystal and its third vector, in our DFT code, 2 runs (200 atoms): 287 to 742 s each on 32 vCPUs (AMD EPYC, Intel Xeon).", "r²SCAN relaxation between two leads, in our DFT code, in which at least one calculation stopped for want of memory: 473 s on 32 vCPUs (Intel Xeon).", "r²SCAN relaxation between two leads, in our DFT code (324 atoms): 102 s on one H100.", "r²SCAN transmission in our DFT code (468 atoms): 2,934 s on one H100.", "PBEsol transmission in our DFT code (468 atoms): 1,116 s on one H100.", "LAK transmission in our DFT code (468 atoms): 2,788 s on one H100.", "transmission in our DFT code, with no result as it ran out of memory, 3 runs: 261 to 452 s each on one H100.", "PBEsol+SOC transmission in our DFT code, in which at least one calculation stopped for want of memory, 3 runs: 3 to 5 s each on 32 vCPUs (AMD EPYC, Intel Xeon).", "r²SCAN transmission in our DFT code, 2 runs (117 atoms): 1,353 to 1,799 s each on 32 vCPUs (AMD EPYC, Intel Xeon).", "PBEsol transmission in our DFT code, 2 runs (117 atoms): 1,491 to 1,664 s each on 32 vCPUs (AMD EPYC, Intel Xeon).", "LAK transmission in our DFT code, 2 runs (117 atoms): 1,402 to 4,334 s each on 32 vCPUs (AMD EPYC 9755, Intel Xeon).", "PBEsol+SOC transmission in our DFT code, 2 runs (117 atoms): 280 to 478 s each on one H100.", "r²SCAN relaxation of a bicrystal and its third vector, in our DFT code, 2 runs (50 atoms): 148 to 252 s each on 16 vCPUs (Intel Xeon, Intel Xeon Platinum 8488C).", "r²SCAN relaxation between two leads, in our DFT code (81 atoms): 388 s on 32 vCPUs (AMD EPYC)."]}